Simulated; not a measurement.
{"formula": "LaSnOSe2", "space_group": "P4/nmm", "property": "plasma frequency and Fermi velocity", "method": {"name": "r²SCAN+rVV10", "program": "The DFT code and BoltzTraP2 26.3.1", "known_error": "In our tests on 28 metals, its plasma frequencies missed the measured ones by 13% in the median and were mostly too high, most of all in the magnets Fe and FeSn, at 1.7 and 2.6 times the measured."}, "notes": ["BoltzTraP2 interpolated the bands from 243 irreducible k-points. The sums over the Fermi surface are at 300 K, without spin–orbit coupling. The plasma frequency is Drude's, unscreened. All electrons are taken to have one mean free path λ, which isn't calculated. Correlations that make electrons heavier are left out."], "structure": {"origin_choice": 2, "cell": {"a": 4.018, "c": 14.625}, "sites": [["La", "2c", 0.25, 0.25, 0.0859], ["Sn", "2c", 0.25, 0.25, 0.6323], ["O", "2a", 0.75, 0.25, 0], ["Se", "2c", 0.25, 0.25, 0.4012], ["Se", "2c", 0.25, 0.25, 0.8058]], "relaxed_in": "r²SCAN+rVV10", "starting_structure": "a calculated one from the Alexandria database"}, "values": {"plasma_frequency_eV": 3.57, "rms_fermi_velocity_1e5_m_per_s": 8.24, "resistivity_times_mean_free_path_1e-16_ohm_m2": 32.0, "lowest_plasma_frequency_eV": 0.21, "highest_plasma_frequency_eV": 4.38, "resistivity_times_mean_free_path_along_best_axis_1e-16_ohm_m2": 21.3, "resistivity_times_mean_free_path_along_worst_axis_1e-16_ohm_m2": null}, "ground_state": {"method": "r²SCAN+rVV10", "program": "dft", "energy_above_hull_meV_per_atom": 36, "magnetic_order": "none"}, "notes_on_the_results": {"notes": ["The plasma frequency is 4.38 eV in the ab plane and 0.21 along c, with a root mean square of 3.57. On their own k-mesh, these sums have 0.17 states per eV and atom at the Fermi level.", "The resistivity times λ is 21.3 × 10⁻¹⁶ Ω m² in the ab plane and 8000 along c, with a harmonic mean of 32.0. A product of over 999 isn't given as a value, since it is only rough, and the k-mesh's noise can make it far too low."]}, "run_times": {"this_property": ["r²SCAN+rVV10 single point with band energies, 5 runs (10 atoms, 196 k-points): from 8 s (bands at 45 k-points) to 17 s (bands at 320 k-points) on 16 vCPUs (AMD EPYC), summing to 64 s.", "BoltzTraP2, band interpolation and Boltzmann transport, 3 runs (10 atoms, 3 bands): from 4 s (45 irreducible k-points) to 4 s (243 irreducible k-points) on 4 vCPUs (AMD EPYC), summing to 12 s.", "Together these used 18 vCPU-minutes."]}}